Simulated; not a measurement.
{"formula": "Dy2O3", "space_group": "P-3m1", "property": "point defect", "of": {"defect": "Pm on Dy's site"}, "method": {"name": "HSE06 supercell at one k-point, with the atoms held where r²SCAN left them after a search in PBEsol, and corrected for its size, with the 4f electrons of Pm held in the core, as many as Pm³⁺ has", "program": "VASP 6.6.1, with our DFT code for the band gap and the permittivities, and pydefect 0.10.1 for the correction", "known_error": "This sort of defect wasn't checked systematically, but donors' levels deeper than 0.1 eV were 0.3 eV from measured ones on average, and anion vacancies' 0.5 eV; any level at which the 4f shell of Pm gains or loses an electron is missing, and so is any charge that needs one."}, "notes": ["Charges from +2 to −2 were calculated, in a supercell of 70 atoms whose images lie 9.7 Å apart. There, at one mean-value k-point, away from Γ, VASP relaxed 14 defect structures with PBEsol, and then, with r²SCAN, the best at each charge that the defect held. A relaxation stops, often at its first step in the second functional, once it is predicted to gain under 4 meV more in the first or 8 meV in the second, and that gain is counted. One that runs out of steps may have up to 50 meV left. The size correction (after Kumagai and Oba) uses a static permittivity of 18.4 to 18.8 by axis.", "An electron that might trap itself beside it wasn't sought.", "The remaining notes are on the crystal's structure and ground state.", "Dy is calculated as trivalent, with its 4f electrons held in the core, so their moment and levels are left out. Its PAW file is pslibrary's, regenerated with an added f projector that was set by agreement with VASP.", "The gap in r²SCAN is usually too narrow, but the 4f levels that are left out, above all Pr's and Tb's, can really lie inside a wide gap, and make the real one narrower still."], "caution": "Some of these results are doubtful; see the notes after them.", "values": {"stable_charges": null, "transition_levels": null}, "structure": {"cell": {"a": 3.656, "c": 5.808}, "sites": [["Dy", "2d", "1/3", "2/3", 0.2491], ["O", "1a", 0, 0, 0], ["O", "2d", "1/3", "2/3", 0.6459]], "relaxed_in": "r²SCAN", "starting_structure": "a calculated one from the Open Quantum Materials Database"}, "ground_state": {"method": "r²SCAN", "program": "our DFT code", "energy_above_hull_meV_per_atom": 44, "magnetic_order_without_4f_moments": "none"}, "notes_on_the_results": {"notes": ["VASP then ran HSE06 on five of the defect's structures and on the perfect cell, with the atoms held. Those are the states that were stable in r²SCAN or might become so, and the hybrid hasn't tested any other charge. The valence-band top is the perfect cell's highest level, moved by r²SCAN's step from its k-point to the true top, and the gap of 5.7 eV is HSE06's by our DFT code. The 4f electrons of Dy are held in the core, so any band edge, level or trapping that they would bring is left out.", "Its levels in HSE06 aren't settled, since the study in r²SCAN, with self-interaction taken out, traps a hole on it, and the hybrid binds it less than that study does, and by under 0.6 eV if at all, on a structure from that study.", "Counting from the valence-band top, the study from r²SCAN's energies, in the same gap, has (+1/0) at 0.39 eV; (0/−2) at 5.52 eV. That study's energy at a charge of +1 isn't plain r²SCAN's, whose self-interaction tends to spread a carrier. The trapped hole's energy is taken from its orbital, as calculated in the same structure without that carrier. Not all of that study's levels are settled.", "These further numbers aren't settled. By HSE06's own states, at +2, +1, 0, −1 and −2, the metastable (+1/0) lies 0.06 eV above the valence-band top, (+2/0) lies 0.27 eV above the valence-band top and (0/−2) lies 0.20 eV below the conduction-band bottom.", "The remaining notes are on the crystal's structure and ground state.", "The crystal lies 44 meV per atom above another structure of this formula, one from the Materials Project in space group Ia-3."]}, "run_times": {"this_property": ["Our DFT code, r²SCAN single point (5 atoms, 196 k-points): 5 s on 4 vCPUs (AMD EPYC).", "Our DFT code, HSE06 single point with band energies (5 atoms, 100 k-points, bands at 3 k-points): 19 s on 16 vCPUs (AMD EPYC).", "Our DFT code, r²SCAN single point with band energies (5 atoms, 320 k-points, bands at 4 k-points): 5 s on 4 vCPUs (AMD EPYC).", "Our DFT code, r²SCAN DFPT Γ-point phonons, permittivity and Born charges with their ground state (5 atoms, 196 k-points, 256-point k-mesh for the field's response in a reduced basis, 864-point k-mesh for the sum of the electric susceptibility): 90 s on 4 vCPUs (AMD EPYC).", "pydefect, finite-size charge corrections, 26 runs: 2 to 5 s each on 4 vCPUs, summing to 74 s.", "Its runs, timed or not, include those on the perfect crystal, and the semilocal search for the defect's structures."]}}